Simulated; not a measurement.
{"formula": "Sc4Ge2Sb", "space_group": "I-42d", "property": "magnetic moments under pressure", "method": {"name": "r²SCAN, from cells of slightly less and more volume with the shape and atoms relaxed, at 0 K", "program": "dft", "known_error": "In our tests of r²SCAN on three strongly magnetic metals, the net moment's fall with pressure was within 12% of the measured one in two of them, but three times too small in YFe₂, and in 29 crystals whose d ln m/d ln V was 1 or more, another meta-GGA found no magnetic order in half, and typically differed by a factor of two in the rest."}, "notes": ["The values leave out spin–orbit coupling."], "caution": "The crystal's structure or ground state is in some doubt; see the notes after the results.", "values": {"log_moment_slope_with_log_volume": 0.39, "hydrostatic_bulk_modulus_GPa": 82.1}, "structure": {"cell": {"a": 8.465, "c": 8.305}, "sites": [["Sc", "16e", 0.0722, 0.1717, 0.3154], ["Ge", "8d", 0.3681, 0.25, 0.125], ["Sb", "4a", 0, 0, 0]], "relaxed_in": "r²SCAN", "starting_structure": "a calculated one from the Alexandria database"}, "ground_state": {"method": "r²SCAN", "program": "dft", "energy_above_hull_meV_per_atom": 49, "magnetic_order": "ferromagnetic"}, "notes_on_the_results": {"notes": ["With 2% less and more volume (steps of 0.02 in ln V), and the shape and atoms relaxed, in the same magnetic order, the pressure changes by +1.71 and −1.57 GPa, which is a bulk modulus of 82.1 GPa. Each 1% of volume changes a by 0.35% and c by 0.30%.", "The integral of the spin density's size, which is 0.18 μB per atom, changes by −0.85% when squeezed and by +0.70% when stretched, so d ln m/d ln V is 0.39. The net moment changes by −0.005 and +0.004 μB per formula unit.", "The remaining notes are on the crystal's structure and ground state.", "DFT often gives a metal weak moments that the real one lacks, so this one's may not be real."]}, "run_times": {"this_property": ["r²SCAN relaxation in a fixed cell, 5 runs (14 atoms, 7×7×7 k-mesh, spin-polarised): from 45 s (2 steps) to 92 s (3 steps) on 16 vCPUs (Intel Xeon), summing to 5.4 min."]}}